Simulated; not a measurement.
{"formula": "RbCuO", "space_group": "I4/mmm", "property": "vacancy", "of": {"defect": "Rb vacancy", "charge": 0}, "method": {"name": "r²SCAN supercell, relaxed in a fixed cell", "program": "dft", "known_error": "In 25 pure metals the vacancy's energy was 0.3 eV from the measured one on average and up to 1.1 eV off, and five vacancies other than O's in compounds with a gap were 0.2 to 1.1 eV too low; no alloy or metallic compound was checked, and of magnetic compounds only two oxides, whose O vacancies were 0.3 and 0.9 eV too high."}, "notes": ["It is in a supercell of 60 atoms that repeats every 11.0 Å.", "In the compound the chemical potential of Rb is at most its element's, and wherever it is lower, the vacancy costs less by as much.", "Only the neutral defect was calculated, though in a crystal with a gap a charged one may cost less.", "The remaining notes are on the crystal's structure and ground state.", "r²SCAN puts Cu's and Ag's filled d levels too high, so such a compound's gap is typically 0.8 to 1.5 eV too narrow, and can close."], "caution": "Some of these results are doubtful; see the notes after them.", "values": {"formation_energy_with_its_atom_put_in_its_element_eV": 2.41, "the_same_with_no_atom_moved_eV": 2.77, "element_as": "bcc Rb (space group Im-3m)", "change_of_net_moment_muB": 1.0}, "structure": {"cell": {"a": 9.477, "c": 5.822}, "sites": [["Rb", "8i", 0.3047, 0, 0], ["Cu", "8h", 0.3645, 0.3645, 0], ["O", "8j", 0.2286, 0.5, 0]], "relaxed_in": "r²SCAN", "starting_structure": "a calculated one from the Materials Project"}, "ground_state": {"method": "r²SCAN", "program": "dft", "energy_above_hull_meV_per_atom": 0, "magnetic_order": "none"}, "notes_on_the_results": {"notes": ["Relaxing moves the nearest atoms: 4 O by 0.21 Å outwards on average.", "The crystal's gap in r²SCAN is 1.49 eV, and the vacancy leaves 1.0 empty states about 0.1 eV above the valence band.", "Many real oxides, nitrides and halides trap a hole on one or two anions beside a cation's vacancy, and a functional without exact exchange tends to spread it. So such a vacancy's empty levels may lie much deeper in the gap, and nothing here shows that it is a shallow acceptor.", "A learned potential (PET-OMat) gave DFT its first guess, and found no other low minimum by pushing the atoms around this vacancy.", "The remaining notes are on the crystal's structure and ground state.", "The crystal's relaxation began in space group I-4m2 with 12 atoms in the primitive cell, and ended within 0.03 Å of the higher symmetry of space group I4/mmm."]}, "run_times": {"this_property": ["The learned potential PET-OMat, relaxations of a supercell with a vacancy (59 atoms, 1 defect position): 44 s on 16 vCPUs (Intel Xeon).", "r²SCAN relaxation in a fixed cell, 3 runs (9 k-points): from 32 s (59 atoms, 4 steps) to 89 s (59 atoms, spin-polarised, 2 steps) on 16 vCPUs, summing to 2.7 min.", "r²SCAN single point, 4 runs (59 atoms, spin-polarised): from 37 s to 1.9 min (both of those: 9 k-points) on 16 vCPUs, summing to 4.9 min.", "r²SCAN single point, 2 runs (12 atoms): 13 s (45 k-points) and 19 s (90 k-points) on 4 vCPUs (AMD EPYC).", "Together these used 2.3 vCPU-hours.", "Its runs, timed or not, include those on the perfect crystal, but not any shared ones behind its element's energy."]}}